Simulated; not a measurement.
{"formula": "SnCl2F2", "space_group": "P-1", "property": "effective masses", "method": {"name": "r²SCAN+rVV10 without spin–orbit coupling or phonons, as the bare bands' conductivity masses, averaged over each edge's carriers at 300 K", "program": "The DFT code and BoltzTraP2 26.3.1", "known_error": "In our tests against HSE06 with spin–orbit coupling, r²SCAN's mean masses were 8% off for the electrons of 12 semiconductors and 13% off for the holes of nine, which were mostly too light."}, "notes": ["A carrier's mass is the harmonic mean over directions.", "The distance to the next band is the least at one k-point, among the states within 0.1 eV of the edge.", "Values are capped at 50 mₑ. A heavier mass is only rough, and the interpolation's noise can make it far too light.", "Coordinates of k are in the reciprocal axes of the conventional cell.", "The remaining notes are on the crystal's structure and ground state.", "The gap of a halide in r²SCAN+rVV10 is typically 25 to 35% too narrow, by our tests."], "structure": {"cell": {"a": 5.14, "b": 5.654, "c": 8.382, "alpha": 105.49, "beta": 103.62, "gamma": 99.46}, "sites": [["Sn", "2i", 0.1819, 0.4262, 0.3573], ["Cl", "2i", 0.1317, 0.9439, 0.8158], ["Cl", "2i", 0.3227, 0.6077, 0.1682], ["F", "2i", 0.0837, 0.3566, 0.5748], ["F", "2i", 0.5166, 0.2837, 0.4356]], "relaxed_in": "r²SCAN+rVV10", "starting_structure": "a calculated one from the Alexandria database"}, "values": {"electron_mass_mₑ": 0.74, "electron_masses_by_direction_mₑ": {"at 15° from [110]": 0.5, "at 5° from the normal to the ab plane": 0.86, "at 10° from [1−10]": 1.1}, "electron_density_of_states_mass_mₑ": 0.75, "effective_density_of_conduction_states_at_300_K_per_cm3": 1.6e+19, "conduction_bottom_at": "Γ", "distance_to_the_next_conduction_band_eV": 1.53, "hole_mass_mₑ": 2.4, "hole_masses_by_direction_mₑ": {"at 5° from [110]": 0.84, "at 2° from [1−10]": 28, "at 2° from the normal to the ab plane": "over 50"}, "hole_density_of_states_mass_mₑ": 6.8, "effective_density_of_valence_states_at_300_K_per_cm3": 4.5e+20, "valence_top_at": "zone-boundary point k = (0, 0, 0.5)", "distance_to_the_next_valence_band_eV": 0.01}, "ground_state": {"method": "r²SCAN+rVV10", "program": "dft", "energy_above_hull_meV_per_atom": 37, "magnetic_order": "none"}, "notes_on_the_results": {"notes": ["Holes, whose edge lies at the zone-boundary point k = (0, 0, 0.5): 0.84 mₑ at 5° from [110], 28.1 at 2° from [1−10] and 65 at 2° from the normal to the ab plane, with a harmonic mean of 2.41. Their density-of-states mass, with all bands and valleys, is 6.83 mₑ. At the edge's own wavevector, the next band lies 0.38 eV lower. Among the states within 0.1 eV of the edge, that vertical distance falls to about 0.01 eV.", "The remaining notes are on the crystal's structure and ground state.", "The crystal lies 37 meV per atom above another structure of this formula, one from our own calculations in space group C2/m."]}, "run_times": {"this_property": ["r²SCAN+rVV10 single point with band energies, 5 runs (10 atoms, 48 k-points): from 9 s to 19 s (both of those: bands at 320 k-points) on 16 vCPUs, summing to 69 s.", "BoltzTraP2, band interpolation and Boltzmann transport (10 atoms, 5 bands, 651 irreducible k-points): 8 s on 4 vCPUs (AMD EPYC).", "Together these used 19 vCPU-minutes."]}}